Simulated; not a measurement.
{"formula": "CaPd3Sb", "space_group": "Imma", "property": "Mössbauer parameters", "of": {"nucleus": "121Sb"}, "method": {"name": "r²SCAN", "program": "dft", "known_error": "In our tests its isomer shifts missed 16 measured ones by 0.5 mm/s on average, and its quadrupole couplings missed 83 measured ones of various elements, three of them Sb's, by 10% in the median."}, "notes": ["The parameters are for atoms at rest. Velocities are for the γ ray of 37.13 keV. The coupling is eQVzz, for the ground level's tabulated quadrupole moment Q of −543 mb (Stone, IAEA, INDC(NDS)-0833, 2021).", "The isomer shift is against InSb, from the density at the nucleus by a straight line that is fitted to the measured shifts of 16 sites. In our tests that line put InSb itself at +0.47 mm/s, and not at zero. How well it ranks similar crystals hasn't been tested.", "Spin–orbit coupling is left out, which can move the gradients at and beside Sb. In our tests it moved some heavy elements' by next to nothing, and Bi's in Bi₂Se₃ by over half."], "values": {"sites": {"Sb": {"isomer_shift_mm_per_s": 1.74, "quadrupole_coupling_mm_per_s": -5.42, "Vzz_1e21_V_per_m2": 12.4, "asymmetry": 0.17, "Vzz_axis": "along b"}}}, "structure": {"cell": {"a": 5.518, "b": 7.957, "c": 9.02}, "sites": [["Ca", "4e", 0, 0.25, 0.4954], ["Pd", "4e", 0, 0.25, 0.8144], ["Pd", "8g", 0.25, 0.0581, 0.25], ["Sb", "4a", 0, 0, 0]], "relaxed_in": "r²SCAN", "starting_structure": "a calculated one from the Alexandria database"}, "ground_state": {"method": "r²SCAN", "program": "dft", "energy_above_hull_meV_per_atom": 84, "magnetic_order": "none"}, "notes_on_the_results": {"notes": ["By Löwdin's projections, Sb's valence shell holds 1.53 s and 3.56 p electrons, of which the p orbital along the axis of Vzz holds 1.10 electrons, and the two across it 1.23 each on average. These counts move charge from anions to cations, so they compare only between sites with like neighbours, and to about 0.03 electron. In our tests an imbalance of under 0.2 electron followed the gradient poorly. In a few test crystals an s electron was worth about −19 mm/s of shift, and a p electron +1."]}, "run_times": {"this_property": ["r²SCAN single point with electric field gradients, 2 runs (10 atoms): 17 s (1,008 k-points) and 36 s (2,025 k-points) on 16 vCPUs (Intel Xeon).", "r²SCAN single point (10 atoms, 500 k-points): 87 s on 4 vCPUs (Intel Xeon).", "Together these used 20 vCPU-minutes."]}}